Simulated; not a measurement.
{"material": "amorphous SiO₂/largely crystalline HfO₂ with an oxide layer of 75% Ga and 25% Y", "family": "dipole layers between amorphous silica and largely crystalline hafnia", "design": {"dopant": "Ga", "codopant": "Y", "share": 25}, "added_cations_1e14_per_cm2": {"Ga": 5.44, "Y": 1.81}, "method": "Learned potentials made this structure. NEP89 quenched the two films, and PET-MAD relaxed them, and then, with every mass set to 25 u, melted the middle of the stack at 5000 K, held it at 3200 K for 4.5 ps, cooled it to 1400 K in 9 ps and then to 100 K, and relaxed it. r²SCAN at 500 eV (PAW, Γ point, dipole correction) then relaxed it for up to 12 steps, towards 0.12 eV/Å. Atoms tagged 0 stayed where the potentials put them, and those tagged 2 moved as one body. The undoped stacks' and crystalline oxides' values were calculated beforehand in the DFT code, with the same PAW files. A threshold shift is the vacuum step of a blank, which is the same stack with a layer of HfO₂, less this stack's.", "check_against_measurements": "This method missed its check: for six elements, differences between mean shifts were 0.32 V off, where 0.25 was allowed and predicting no change gives 0.44. That supports a large change's direction, and not its size. The other quantities are unchecked. No measured shift was compared for Ga. Measured with Y alone, in other stacks: −0.14 V for 0.1 nm of its oxide, and −0.22 V for 0.7 nm (Zheng et al., IEEE Transactions on Electron Devices, 2022).", "limits": "There is no silicon channel, gate metal or fixed charge, and the layer was put at the interface by hand. The potentials have no explicit long-range electrostatics. PET-MAD's energies favour large dipoles more than r²SCAN's do, so it probably exaggerates differences between layers. The slab's free faces can set its gap. The melt's height is fixed by an assumed volume for each oxide, which the added thickness mostly repeats.", "note": "This is one small glass. Its step scatters from glass to glass by 0.6 to 1.2 V, depending on the layer, so only the mean of many is a prediction. A state's shares are as the DFT code divides it among the atoms, and another division would give other shares.", "zero_of_the_shifts": "The blank only adds HfO₂ to HfO₂, which should shift nothing, yet its vacuum step lies 0.26 ± 0.05 V from that of the stack with no layer, for an unknown cause. So the zero of these shifts is unsure by about that much, and those from the blank were mostly more negative than the measured ones. This layer's mean shift is negative from the blank and positive from the stack with no layer, so the calculation doesn't show which way it moves a threshold.", "threshold_shift_of_all_cells_V": {"mean": -0.03, "standard_error": 0.063, "cells": 128, "mean_from_the_stack_with_no_layer": 0.234}, "r2SCAN": {"vacuum_step_hafnia_less_silica_eV": -2.095, "slab_gap_eV": 3.864, "highest_filled_state_shares": {"O": 0.94, "Si": 0.0, "Hf": 0.06, "Ga": 0.0, "Y": 0.0}, "lowest_empty_state_shares": {"O": 0.41, "Si": 0.0, "Hf": 0.57, "Ga": 0.01, "Y": 0.0}, "threshold_shift_V": 0.73, "largest_force_left_eV_per_angstrom": 0.064, "dopants": {"Ga": {"effective_coordination_number": 4.07, "oxygen_bond_angstrom": 1.872, "share_of_its_oxygens_on_Si": 0.3, "share_of_its_oxygens_on_Hf": 0.65}, "Y": {"effective_coordination_number": 5.22, "oxygen_bond_angstrom": 2.287, "share_of_its_oxygens_on_Si": 0.0, "share_of_its_oxygens_on_Hf": 0.89}}, "Si_O_Si_bridges": 44, "oxygens_on_one_Si": 8, "O_O_bonds": 0}, "structure_from_the_learned_potentials": {"cell_angstrom": [10.5, 10.5, 29.0], "elements": "O O O O O Si Si O Si Si Si Si O O O O O O Si O O O Si O Si Si O Si Si O O O O O O Si O O O O Si O O O O Si Si Si O O O Si Si Si O O O O O O O Si O O O Si O O Si Si O O Hf O O O Hf Hf O O O O Hf O O Hf O O Hf O Hf O O O Hf O O O O O Hf Hf O O O O O O O Hf O O O O O O O Hf Hf Hf Hf O O O O O Hf O O Hf Hf O O Hf Hf O O Hf Hf O Hf Hf O O O Ga Ga O O O Ga O O O Y Ga O O O O Ga O Ga Y", "tags": "00011101110100101100001110110011101000110001010010101100001001111000111112211211212111211122221112222112222221121112112221112222221211211211122111111111111111111111", "positions_angstrom": [[0.65, 7.372, 8.759], [7.923, 1.244, 8.988], [8.606, 9.774, 5.975], [2.692, 8.333, 12.385], [2.829, 0.061, 11.117], [7.942, 6.668, 10.134], [7.054, 9.508, 6.418], [6.679, 6.85, 11.104], [8.095, 2.81, 9.311], [5.471, 6.14, 11.916], [3.577, 5.791, 7.35], [2.239, 6.688, 15.329], [9.646, 9.429, 8.283], [1.666, 3.479, 5.423], [8.946, 7.916, 10.247], [0.365, 2.667, 7.521], [2.553, 10.481, 13.826], [1.702, 6.289, 11.11], [6.63, 6.561, 7.153], [2.725, 1.775, 7.045], [2.504, 6.864, 6.751], [7.392, 6.573, 8.598], [3.218, 9.833, 12.498], [0.914, 1.676, 11.355], [6.642, 3.338, 11.853], [6.426, 0.661, 8.725], [5.764, 0.417, 10.19], [9.308, 4.06, 11.419], [10.016, 9.482, 6.715], [9.395, 3.806, 5.65], [9.426, 3.015, 10.178], [0.12, 7.535, 12.845], [7.336, 10.261, 12.364], [0.58, 0.2, 6.532], [0.111, 2.171, 15.471], [1.262, 1.297, 7.534], [8.175, 3.65, 7.963], [7.003, 2.709, 5.724], [6.804, 3.298, 10.218], [4.256, 5.942, 10.879], [0.353, 3.848, 6.374], [1.536, 0.612, 8.963], [5.041, 6.431, 7.442], [4.814, 10.056, 12.574], [3.737, 4.37, 6.604], [1.625, 7.122, 12.498], [5.783, 1.675, 6.033], [3.136, 2.977, 6.039], [8.163, 3.491, 12.442], [4.432, 2.27, 5.306], [2.173, 6.255, 13.776], [7.929, 3.869, 6.377], [2.838, 5.367, 10.402], [1.368, 0.356, 10.524], [6.676, 9.743, 7.991], [6.801, 7.912, 6.248], [5.627, 1.62, 7.668], [6.175, 0.134, 5.591], [8.816, 5.426, 10.711], [0.434, 5.36, 6.991], [0.163, 8.031, 6.298], [10.22, 8.531, 9.497], [0.453, 9.506, 10.585], [5.835, 4.617, 12.376], [5.1, 7.076, 13.138], [0.928, 6.899, 7.204], [2.892, 5.455, 8.781], [7.207, 5.324, 6.266], [5.965, 0.412, 11.811], [1.509, 3.091, 11.95], [2.523, 3.833, 10.901], [2.174, 2.8, 13.396], [1.933, 1.508, 14.878], [1.617, 0.169, 21.681], [10.361, 8.274, 23.691], [6.852, 6.706, 20.104], [6.918, 9.421, 17.155], [3.364, 1.585, 22.164], [1.099, 10.345, 16.103], [10.304, 1.501, 20.14], [6.866, 0.216, 23.636], [4.766, 3.388, 17.516], [10.362, 6.834, 22.168], [0.73, 7.259, 15.771], [7.13, 3.945, 19.451], [8.404, 5.53, 19.58], [5.113, 7.948, 21.877], [2.799, 5.387, 16.102], [0.002, 7.529, 18.074], [6.827, 1.453, 20.1], [5.114, 9.422, 23.266], [8.624, 5.42, 21.682], [3.363, 0.216, 23.637], [8.61, 7.946, 21.88], [1.929, 9.232, 19.908], [3.269, 1.286, 16.383], [4.127, 2.102, 19.678], [6.86, 8.274, 23.694], [5.113, 2.7, 21.874], [6.865, 5.465, 23.636], [5.114, 4.171, 23.265], [1.239, 4.679, 19.566], [6.101, 0.822, 17.643], [10.366, 5.465, 23.641], [3.364, 5.466, 23.639], [3.364, 8.276, 23.692], [8.624, 0.168, 21.682], [1.616, 5.418, 21.682], [10.366, 0.214, 23.639], [9.642, 0.363, 16.122], [3.446, 7.852, 20.071], [8.614, 2.697, 21.879], [1.54, 3.101, 18.15], [8.029, 4.27, 16.38], [9.726, 3.941, 19.179], [1.613, 7.947, 21.881], [0.948, 5.689, 17.926], [2.916, 9.621, 16.825], [3.362, 6.836, 22.166], [6.861, 6.836, 22.168], [1.614, 9.421, 23.267], [4.684, 9.188, 17.767], [5.678, 5.794, 15.655], [1.913, 8.381, 17.945], [5.118, 0.173, 21.681], [10.365, 3.024, 23.689], [8.614, 9.42, 23.266], [6.862, 3.026, 23.69], [1.616, 2.697, 21.877], [1.616, 4.17, 23.266], [8.663, 2.193, 19.499], [3.366, 3.025, 23.691], [8.838, 1.869, 17.518], [5.321, 7.606, 19.087], [6.863, 1.587, 22.166], [10.323, 6.377, 20.03], [8.843, 6.346, 17.792], [8.617, 4.17, 23.266], [5.293, 0.32, 19.374], [6.566, 9.276, 19.328], [5.009, 4.012, 19.71], [10.365, 1.584, 22.165], [5.115, 5.421, 21.68], [0.091, 8.854, 19.576], [6.568, 7.475, 17.379], [5.226, 7.448, 14.861], [7.54, 9.854, 14.087], [8.328, 6.916, 14.901], [4.9, 5.732, 18.509], [3.151, 4.526, 19.915], [9.86, 7.73, 14.465], [8.963, 9.304, 17.273], [3.401, 7.915, 15.536], [6.247, 8.982, 15.179], [6.8, 2.506, 16.46], [7.535, 6.103, 16.307], [5.921, 1.973, 12.348], [9.346, 9.556, 14.513], [0.221, 4.077, 12.175], [7.639, 0.705, 15.445], [3.08, 2.147, 18.074], [2.88, 0.169, 18.794], [4.42, 5.107, 16.834], [10.193, 3.85, 16.907]]}, "structure_after_r2SCAN": {"cell_angstrom": [10.5, 10.5, 29.0], "elements": "O O O O O Si Si O Si Si Si Si O O O O O O Si O O O Si O Si Si O Si Si O O O O O O Si O O O O Si O O O O Si Si Si O O O Si Si Si O O O O O O O Si O O O Si O O Si Si O O Hf O O O Hf Hf O O O O Hf O O Hf O O Hf O Hf O O O Hf O O O O O Hf Hf O O O O O O O Hf O O O O O O O Hf Hf Hf Hf O O O O O Hf O O Hf Hf O O Hf Hf O O Hf Hf O Hf Hf O O O Ga Ga O O O Ga O O O Y Ga O O O O Ga O Ga Y", "tags": "00011101110100101100001110110011101000110001010010101100001001111000111112211211212111211122221112222112222221121112112221112222221211211211122111111111111111111111", "positions_angstrom": [[0.65, 7.372, 8.759], [7.923, 1.244, 8.988], [8.606, 9.774, 5.975], [2.832, 8.228, 12.283], [2.887, -0.016, 11.057], [8.011, 6.608, 10.108], [7.054, 9.508, 6.418], [6.789, 6.668, 11.137], [8.136, 2.801, 9.304], [5.542, 6.001, 11.91], [3.577, 5.791, 7.35], [2.413, 6.574, 15.242], [9.646, 9.429, 8.283], [1.666, 3.479, 5.423], [8.949, 7.904, 10.244], [0.365, 2.667, 7.521], [2.632, 10.351, 13.752], [1.795, 6.18, 11.069], [6.63, 6.561, 7.153], [2.725, 1.775, 7.045], [2.504, 6.864, 6.751], [7.392, 6.573, 8.598], [3.313, 9.74, 12.415], [0.969, 1.597, 11.39], [6.75, 3.289, 11.871], [6.426, 0.661, 8.725], [5.774, 0.414, 10.188], [9.421, 4.038, 11.37], [10.016, 9.482, 6.715], [9.395, 3.806, 5.65], [9.486, 2.957, 10.157], [0.264, 7.47, 12.762], [7.435, 10.144, 12.266], [0.58, 0.2, 6.532], [0.266, 2.041, 15.375], [1.262, 1.297, 7.534], [8.175, 3.65, 7.963], [7.003, 2.709, 5.724], [6.869, 3.3, 10.239], [4.363, 5.771, 10.842], [0.353, 3.848, 6.374], [1.536, 0.612, 8.963], [5.041, 6.431, 7.442], [4.899, 10.009, 12.539], [3.737, 4.37, 6.604], [1.758, 7.032, 12.43], [5.783, 1.675, 6.033], [3.136, 2.977, 6.039], [8.273, 3.521, 12.419], [4.432, 2.27, 5.306], [2.301, 6.142, 13.694], [7.929, 3.869, 6.377], [2.921, 5.254, 10.377], [1.408, 0.304, 10.514], [6.676, 9.743, 7.991], [6.801, 7.912, 6.248], [5.627, 1.62, 7.668], [6.175, 0.134, 5.591], [8.975, 5.392, 10.607], [0.434, 5.36, 6.991], [0.163, 8.031, 6.298], [10.22, 8.524, 9.492], [0.478, 9.474, 10.581], [5.876, 4.498, 12.453], [5.144, 6.985, 13.082], [0.928, 6.899, 7.204], [2.892, 5.455, 8.781], [7.207, 5.324, 6.266], [6.065, 0.348, 11.787], [1.601, 3.012, 11.93], [2.6, 3.715, 10.844], [2.316, 2.72, 13.353], [2.094, 1.395, 14.81], [1.83, 0.027, 21.545], [10.575, 8.132, 23.555], [7.073, 6.568, 19.973], [7.112, 9.279, 17.036], [3.578, 1.443, 22.029], [1.273, 10.224, 16.048], [10.526, 1.373, 20.007], [7.079, 0.073, 23.5], [4.948, 3.232, 17.401], [10.576, 6.692, 22.032], [0.914, 7.174, 15.685], [7.333, 3.807, 19.344], [8.612, 5.389, 19.447], [5.326, 7.806, 21.742], [2.991, 5.273, 15.999], [0.178, 7.42, 17.933], [7.02, 1.311, 19.966], [5.327, 9.28, 23.13], [8.838, 5.278, 21.546], [3.577, 0.074, 23.502], [8.824, 7.804, 21.744], [2.118, 9.084, 19.785], [3.466, 1.146, 16.27], [4.306, 1.948, 19.573], [7.073, 8.132, 23.558], [5.327, 2.558, 21.738], [7.078, 5.322, 23.501], [5.327, 4.029, 23.129], [1.442, 4.55, 19.403], [6.279, 0.658, 17.528], [10.58, 5.323, 23.505], [3.577, 5.324, 23.503], [3.578, 8.134, 23.556], [8.838, 0.026, 21.546], [1.829, 5.276, 21.546], [10.579, 0.072, 23.503], [9.823, 0.238, 16.028], [3.657, 7.712, 19.955], [8.827, 2.555, 21.743], [1.739, 2.973, 18.011], [8.191, 4.118, 16.269], [9.928, 3.796, 19.05], [1.826, 7.805, 21.745], [1.119, 5.55, 17.771], [3.097, 9.475, 16.719], [3.576, 6.694, 22.031], [7.075, 6.693, 22.032], [1.827, 9.279, 23.131], [4.874, 9.019, 17.644], [5.864, 5.665, 15.55], [2.115, 8.221, 17.85], [5.332, 0.03, 21.545], [10.579, 2.882, 23.553], [8.828, 9.278, 23.131], [7.075, 2.884, 23.554], [1.83, 2.555, 21.742], [1.83, 4.028, 23.13], [8.869, 2.054, 19.387], [3.579, 2.883, 23.555], [9.005, 1.715, 17.415], [5.527, 7.449, 18.959], [7.076, 1.445, 22.03], [10.532, 6.242, 19.895], [9.051, 6.179, 17.654], [8.83, 4.028, 23.13], [5.478, 0.161, 19.254], [6.749, 9.125, 19.218], [5.21, 3.851, 19.587], [10.578, 1.442, 22.029], [5.328, 5.279, 21.544], [0.279, 8.725, 19.459], [6.774, 7.332, 17.264], [5.402, 7.326, 14.789], [7.711, 9.748, 13.98], [8.518, 6.77, 14.788], [5.13, 5.568, 18.388], [3.357, 4.39, 19.777], [10.026, 7.633, 14.382], [9.164, 9.143, 17.162], [3.571, 7.798, 15.437], [6.436, 8.847, 15.072], [6.958, 2.358, 16.367], [7.72, 5.958, 16.187], [6.1, 1.89, 12.372], [9.516, 9.456, 14.408], [0.326, 4.015, 12.152], [7.807, 0.562, 15.364], [3.262, 1.99, 17.968], [3.087, 0.018, 18.67], [4.61, 4.957, 16.717], [10.344, 3.748, 16.777]]}, "run_times": ["melt and quench of 2 cells with the learned potential PET-MAD, 64 runs (164 atoms): 2,656 to 9,174 s each on 4 vCPUs (AMD EPYC, Intel Xeon).", "r²SCAN relaxation, 128 runs (164 atoms): 116 to 869 s each on 16 vCPUs (AMD EPYC, Intel Xeon).", "HSE06 single point, 4 runs (164 atoms): 796 to 1,583 s each on 16 vCPUs (Intel Xeon)."]}